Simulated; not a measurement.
{"material": "amorphous SiO₂/largely crystalline HfO₂ with an oxide layer of 50% Li and 50% Mg", "family": "dipole layers between amorphous silica and largely crystalline hafnia", "design": {"dopant": "Li", "codopant": "Mg", "share": 50}, "added_cations_1e14_per_cm2": {"Li": 3.63, "Mg": 3.63}, "method": "Learned potentials made this structure. NEP89 quenched the two films, and PET-MAD relaxed them, and then, with every mass set to 25 u, melted the middle of the stack at 5000 K, held it at 3200 K for 4.5 ps, cooled it to 1400 K in 9 ps and then to 100 K, and relaxed it. r²SCAN at 500 eV (PAW, Γ point, dipole correction) then relaxed it for up to 12 steps, towards 0.12 eV/Å. Atoms tagged 0 stayed where the potentials put them, and those tagged 2 moved as one body. The undoped stacks' and crystalline oxides' values were calculated beforehand in the DFT code, with the same PAW files. A threshold shift is the vacuum step of a blank, which is the same stack with a layer of HfO₂, less this stack's.", "check_against_measurements": "This method missed its check: for six elements, differences between mean shifts were 0.32 V off, where 0.25 was allowed and predicting no change gives 0.44. That supports a large change's direction, and not its size. The other quantities are unchecked. No measured shift was compared for Li.", "limits": "There is no silicon channel, gate metal or fixed charge, and the layer was put at the interface by hand. The potentials have no explicit long-range electrostatics. PET-MAD's energies favour large dipoles more than r²SCAN's do, so it probably exaggerates differences between layers. The slab's free faces can set its gap. The melt's height is fixed by an assumed volume for each oxide, which the added thickness mostly repeats.", "note": "This is one small glass. Its step scatters from glass to glass by 0.6 to 1.2 V, depending on the layer, so only the mean of many is a prediction. A state's shares are as the DFT code divides it among the atoms, and another division would give other shares.", "zero_of_the_shifts": "The blank only adds HfO₂ to HfO₂, which should shift nothing, yet its vacuum step lies 0.26 ± 0.05 V from that of the stack with no layer, for an unknown cause. So the zero of these shifts is unsure by about that much, and those from the blank were mostly more negative than the measured ones.", "threshold_shift_of_all_cells_V": {"mean": -0.678, "standard_error": 0.085, "cells": 128, "mean_from_the_stack_with_no_layer": -0.414}, "r2SCAN": {"vacuum_step_hafnia_less_silica_eV": -1.024, "slab_gap_eV": 3.972, "highest_filled_state_shares": {"Si": 0.05, "O": 0.92, "Hf": 0.0, "Li": 0.02, "Mg": 0.01}, "lowest_empty_state_shares": {"Si": 0.0, "O": 0.4, "Hf": 0.6, "Li": 0.0, "Mg": 0.0}, "threshold_shift_V": -0.997, "largest_force_left_eV_per_angstrom": 0.211, "dopants": {"Li": {"effective_coordination_number": 3.06, "oxygen_bond_angstrom": 1.955, "share_of_its_oxygens_on_Si": 0.54, "share_of_its_oxygens_on_Hf": 0.54}, "Mg": {"effective_coordination_number": 4.09, "oxygen_bond_angstrom": 2.015, "share_of_its_oxygens_on_Si": 0.54, "share_of_its_oxygens_on_Hf": 0.54}}, "Si_O_Si_bridges": 44, "oxygens_on_one_Si": 8, "O_O_bonds": 0}, "structure_from_the_learned_potentials": {"cell_angstrom": [10.5, 10.5, 27.0], "elements": "Si O O Si O O Si O O O O O O O O O O O Si Si O Si O O O O Si Si O O Si O O Si Si O Si O Si Si O O O O Si Si O O O O O O O Si Si O O O Si Si Si O O Si O O O Si O O O Si O Hf Hf O Hf O O O Hf O O Hf O O O O O O Hf Hf Hf O O O O Hf O Hf Hf O O Hf Hf O O Hf O Hf Hf O Hf O Hf O Hf O O O O O Hf O O Hf O O O Hf O O O O O O O O O O O Hf O Hf Li O Mg O Li O Mg O O Mg Li O Li Mg", "tags": "11011001011100100110111101100100010001010000011110010010001101101000101011122212211221222112121122221112122112222112111122112212112121122122111211111111111111", "positions_angstrom": [[4.152, 10.045, 11.178], [3.818, 6.725, 9.515], [6.627, 9.704, 5.161], [9.16, 0.408, 10.337], [7.435, 5.061, 12.715], [6.718, 4.893, 7.354], [4.509, 2.993, 8.068], [5.895, 2.894, 8.876], [7.6, 8.615, 7.452], [0.752, 1.367, 12.993], [5.819, 6.462, 11.311], [7.942, 10.327, 9.385], [5.556, 5.339, 5.017], [1.045, 4.351, 5.678], [3.989, 9.796, 9.595], [8.348, 3.036, 8.018], [1.243, 9.675, 5.292], [7.365, 4.69, 10.005], [0.606, 5.784, 11.051], [0.204, 8.68, 6.068], [4.261, 8.434, 11.58], [6.869, 0.418, 12.483], [2.814, 0.213, 11.709], [0.629, 7.159, 10.069], [4.457, 6.346, 7.137], [8.342, 0.539, 11.738], [4.98, 7.479, 10.403], [7.862, 9.688, 6.237], [9.864, 2.401, 5.981], [0.186, 4.467, 10.141], [4.021, 10.445, 8.177], [7.293, 3.114, 5.569], [2.915, 6.08, 5.044], [0.527, 2.947, 9.634], [3.371, 5.82, 8.2], [4.822, 3.277, 6.488], [7.117, 3.914, 8.598], [9.98, 5.832, 12.297], [1.555, 5.878, 5.934], [6.449, 4.97, 11.351], [3.652, 4.265, 8.617], [3.831, 10.454, 5.057], [1.917, 5.953, 7.515], [3.85, 1.557, 8.267], [6.113, 4.17, 6.016], [1.99, 1.607, 12.075], [6.133, 8.287, 9.6], [7.799, 7.19, 17.647], [5.523, 0.328, 11.483], [1.891, 1.73, 5.91], [5.171, 9.845, 7.196], [1.796, 2.466, 10.583], [8.015, 0.734, 6.726], [0.844, 2.901, 6.414], [8.872, 5.581, 13.474], [9.223, 9.119, 5.559], [2.683, 10.059, 7.342], [0.941, 3.118, 8.028], [10.356, 8.395, 9.286], [7.557, 8.781, 9.033], [2.395, 0.167, 5.855], [2.085, 5.618, 11.681], [6.604, 1.765, 13.317], [8.362, 2.306, 6.547], [10.361, 9.779, 10.184], [4.749, 7.971, 5.138], [0.517, 7.113, 5.676], [4.431, 6.442, 5.523], [8.817, 7.847, 9.451], [0.293, 8.938, 7.675], [9.851, 1.827, 9.896], [5.069, 9.499, 5.596], [7.814, 0.316, 18.109], [6.698, 2.08, 17.832], [9.278, 0.332, 16.715], [3.849, 9.1, 20.163], [4.966, 7.352, 20.452], [6.331, 0.349, 21.924], [2.825, 2.172, 16.152], [3.848, 5.606, 20.164], [4.964, 0.351, 20.449], [7.783, 4.072, 17.579], [5.405, 5.721, 16.321], [7.63, 9.095, 21.553], [3.849, 2.103, 20.162], [10.47, 7.408, 18.27], [9.099, 5.598, 20.164], [6.376, 2.095, 19.966], [8.774, 0.345, 21.975], [10.486, 3.756, 18.253], [9.422, 7.47, 16.475], [2.381, 9.099, 21.557], [1.432, 5.552, 17.814], [3.525, 3.853, 21.976], [5.389, 9.049, 16.252], [5.072, 3.811, 14.634], [8.774, 3.844, 21.974], [4.964, 3.854, 20.45], [8.779, 7.347, 21.981], [7.626, 2.094, 21.55], [4.009, 0.349, 16.495], [4.208, 0.306, 14.515], [8.775, 6.894, 14.449], [2.378, 2.101, 21.552], [3.942, 7.327, 16.46], [1.082, 3.852, 21.926], [9.101, 9.095, 20.163], [1.473, 9.091, 17.853], [2.834, 5.512, 16.239], [10.218, 7.347, 20.455], [10.214, 3.846, 20.451], [1.13, 9.09, 19.973], [7.629, 5.596, 21.553], [10.493, 0.353, 18.316], [6.639, 9.086, 17.786], [3.53, 7.354, 21.983], [1.498, 2.124, 17.849], [8.139, 9.194, 16.153], [8.126, 2.006, 16.23], [5.301, 0.259, 18.278], [6.377, 9.093, 19.969], [6.337, 7.347, 21.926], [4.117, 3.828, 16.47], [3.076, 2.611, 12.75], [6.332, 3.85, 21.924], [2.378, 5.602, 21.556], [2.528, 0.394, 18.049], [1.126, 2.095, 19.968], [4.169, 7.359, 14.423], [9.424, 3.687, 16.457], [6.377, 5.597, 19.968], [2.49, 7.283, 18.035], [1.127, 5.595, 19.97], [2.549, 3.837, 18.09], [2.852, 9.089, 16.349], [3.525, 0.353, 21.974], [9.098, 2.094, 20.16], [0.111, 9.149, 16.303], [1.087, 7.346, 21.931], [1.083, 0.351, 21.925], [5.288, 3.865, 18.272], [6.517, 5.64, 17.922], [5.264, 7.4, 18.307], [10.215, 0.346, 20.451], [5.109, 5.7, 14.396], [8.88, 4.266, 14.504], [5.113, 9.098, 14.227], [5.235, 3.992, 11.581], [1.388, 1.815, 14.671], [10.379, 5.588, 16.393], [7.016, 3.426, 14.125], [5.343, 2.017, 16.462], [0.154, 2.015, 16.24], [3.295, 4.057, 11.477], [8.092, 8.688, 14.198], [6.804, 9.557, 13.337], [3.088, 7.097, 12.856], [4.643, 2.059, 13.74]]}, "structure_after_r2SCAN": {"cell_angstrom": [10.5, 10.5, 27.0], "elements": "Si O O Si O O Si O O O O O O O O O O O Si Si O Si O O O O Si Si O O Si O O Si Si O Si O Si Si O O O O Si Si O O O O O O O Si Si O O O Si Si Si O O Si O O O Si O O O Si O Hf Hf O Hf O O O Hf O O Hf O O O O O O Hf Hf Hf O O O O Hf O Hf Hf O O Hf Hf O O Hf O Hf Hf O Hf O Hf O Hf O O O O O Hf O O Hf O O O Hf O O O O O O O O O O O Hf O Hf Li O Mg O Li O Mg O O Mg Li O Li Mg", "tags": "11011001011100100110111101100100010001010000011110010010001101101000101011122212211221222112121122221112122112222112111122112212112121122122111211111111111111", "positions_angstrom": [[4.314, 10.066, 11.123], [3.789, 6.795, 9.466], [6.627, 9.704, 5.161], [9.314, 0.344, 10.266], [7.477, 5.247, 12.6], [6.718, 4.893, 7.354], [4.509, 2.993, 8.068], [5.895, 2.894, 8.865], [7.6, 8.615, 7.452], [0.869, 1.304, 12.889], [5.57, 6.242, 11.265], [8.057, 10.252, 9.369], [5.556, 5.339, 5.017], [1.045, 4.351, 5.678], [4.125, 9.738, 9.557], [8.348, 3.036, 8.018], [1.243, 9.675, 5.292], [7.371, 4.694, 9.988], [0.701, 5.756, 10.975], [0.204, 8.68, 6.068], [4.409, 8.469, 11.577], [7.092, 0.33, 12.343], [2.97, 0.269, 11.568], [0.746, 7.114, 9.988], [4.457, 6.346, 7.137], [8.577, 0.476, 11.678], [4.994, 7.441, 10.383], [7.862, 9.688, 6.237], [9.864, 2.401, 5.981], [0.239, 4.441, 10.098], [4.021, 10.445, 8.177], [7.293, 3.114, 5.569], [2.915, 6.08, 5.044], [0.581, 2.931, 9.61], [3.371, 5.82, 8.2], [4.822, 3.277, 6.488], [7.117, 3.914, 8.598], [10.075, 5.825, 12.174], [1.555, 5.878, 5.934], [6.464, 4.877, 11.35], [3.652, 4.265, 8.617], [3.831, 10.454, 5.057], [1.917, 5.953, 7.515], [3.85, 1.557, 8.267], [6.113, 4.17, 6.016], [2.085, 1.595, 11.966], [6.26, 8.143, 9.652], [8.356, 7.169, 17.328], [5.694, 0.362, 11.367], [1.891, 1.73, 5.91], [5.171, 9.845, 7.196], [1.888, 2.475, 10.51], [8.015, 0.734, 6.726], [0.844, 2.901, 6.414], [8.95, 5.538, 13.317], [9.223, 9.119, 5.559], [2.683, 10.059, 7.342], [0.941, 3.118, 8.028], [10.442, 8.345, 9.251], [7.64, 8.712, 9.037], [2.395, 0.167, 5.855], [2.184, 5.565, 11.593], [6.911, 1.676, 13.169], [8.362, 2.306, 6.547], [10.505, 9.721, 10.14], [4.749, 7.971, 5.138], [0.517, 7.113, 5.676], [4.431, 6.442, 5.523], [8.912, 7.785, 9.416], [0.293, 8.938, 7.675], [9.95, 1.776, 9.815], [5.069, 9.499, 5.596], [8.406, 0.289, 17.749], [7.264, 2.015, 17.51], [9.855, 0.302, 16.33], [4.438, 9.066, 19.794], [5.556, 7.318, 20.083], [6.921, 0.315, 21.556], [3.398, 2.151, 15.866], [4.437, 5.572, 19.795], [5.554, 0.317, 20.081], [8.333, 4.011, 17.235], [5.961, 5.671, 15.988], [8.219, 9.06, 21.184], [4.438, 2.069, 19.793], [11.036, 7.346, 17.899], [9.689, 5.564, 19.795], [6.965, 2.061, 19.597], [9.363, 0.311, 21.606], [11.03, 3.759, 17.897], [9.939, 7.443, 16.126], [2.971, 9.065, 21.188], [1.95, 5.531, 17.458], [4.114, 3.819, 21.607], [5.934, 9.015, 15.857], [5.427, 3.77, 14.346], [9.363, 3.809, 21.605], [5.553, 3.82, 20.081], [9.368, 7.313, 21.612], [8.216, 2.06, 21.182], [4.555, 0.348, 16.103], [4.583, 0.321, 14.124], [8.967, 6.831, 14.317], [2.968, 2.067, 21.183], [4.493, 7.27, 16.165], [1.672, 3.817, 21.557], [9.69, 9.06, 19.794], [2.036, 9.066, 17.476], [3.35, 5.475, 15.928], [10.807, 7.312, 20.086], [10.803, 3.812, 20.082], [1.719, 9.056, 19.604], [8.218, 5.562, 21.184], [11.067, 0.325, 17.935], [7.184, 9.063, 17.403], [4.12, 7.319, 21.614], [2.054, 2.095, 17.504], [8.67, 9.181, 15.828], [8.664, 1.97, 15.845], [5.884, 0.262, 17.895], [6.967, 9.059, 19.6], [6.926, 7.313, 21.557], [4.625, 3.829, 16.169], [3.122, 2.617, 12.709], [6.922, 3.816, 21.555], [2.968, 5.568, 21.187], [3.1, 0.36, 17.679], [1.715, 2.061, 19.599], [4.582, 7.217, 14.15], [9.968, 3.684, 16.101], [6.966, 5.562, 19.599], [3.044, 7.256, 17.697], [1.716, 5.561, 19.601], [3.08, 3.819, 17.781], [3.426, 9.056, 15.995], [4.114, 0.318, 21.606], [9.688, 2.06, 19.791], [0.656, 9.103, 15.939], [1.677, 7.312, 21.562], [1.672, 0.317, 21.557], [5.852, 3.814, 17.926], [7.097, 5.602, 17.566], [5.838, 7.371, 17.947], [10.804, 0.311, 20.082], [5.718, 5.635, 14.05], [9.059, 4.203, 14.275], [5.302, 9.002, 13.847], [5.344, 3.766, 11.556], [1.955, 1.92, 14.382], [10.911, 5.556, 15.978], [7.337, 2.913, 14.507], [6.013, 1.995, 16.03], [0.704, 2.031, 15.9], [3.377, 4.02, 11.378], [8.174, 8.55, 14.093], [7.017, 9.394, 13.038], [3.287, 6.835, 12.83], [4.976, 2.18, 13.202]]}, "run_times": ["melt and quench of 2 cells with the learned potential PET-MAD, 64 runs (158 atoms): 2,810 to 4,881 s each on 4 vCPUs (AMD EPYC, Intel Xeon).", "r²SCAN relaxation, 128 runs (158 atoms): 86 to 916 s each on 16 vCPUs (AMD EPYC, Intel Xeon).", "HSE06 single point, 4 runs (158 atoms): 367 to 1,049 s each on 16 vCPUs (AMD EPYC, Intel Xeon)."]}